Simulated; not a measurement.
{"formula": "InGa4Bi", "space_group": "P6/mmm", "property": "plasma frequency and Fermi velocity", "method": {"name": "r²SCAN", "program": "The DFT code and BoltzTraP2 26.3.1", "known_error": "In our tests on 28 metals, its plasma frequencies missed the measured ones by 13% in the median and were mostly too high, most of all in the magnets Fe and FeSn, at 1.7 and 2.6 times the measured."}, "notes": ["BoltzTraP2 interpolated the bands from 2028 irreducible k-points. The sums over the Fermi surface are at 300 K, without spin–orbit coupling. The plasma frequency is Drude's, unscreened. All electrons are taken to have one mean free path λ, which isn't calculated. Correlations that make electrons heavier are left out."], "caution": "The crystal's structure or ground state is in some doubt; see the notes after the results.", "values": {"plasma_frequency_eV": 7.18, "rms_fermi_velocity_1e5_m_per_s": 10.8, "resistivity_times_mean_free_path_1e-16_ohm_m2": 10.8, "lowest_plasma_frequency_eV": 6.43, "highest_plasma_frequency_eV": 7.53, "resistivity_times_mean_free_path_along_best_axis_1e-16_ohm_m2": 9.65, "resistivity_times_mean_free_path_along_worst_axis_1e-16_ohm_m2": 14.2}, "structure": {"cell": {"a": 4.332, "c": 8.519}, "sites": [["In", "1a", 0, 0, 0], ["Ga", "4h", "1/3", "2/3", 0.2448], ["Bi", "1b", 0, 0, 0.5]], "relaxed_in": "r²SCAN", "starting_structure": "a calculated one from the Alexandria database"}, "ground_state": {"method": "r²SCAN", "program": "dft", "energy_above_hull_meV_per_atom": 168, "magnetic_order": "none"}, "notes_on_the_results": {"notes": ["The plasma frequency is 7.53 eV in the ab plane and 6.43 along c, with a root mean square of 7.18. On their own k-mesh, these sums have 0.39 states per eV and atom at the Fermi level.", "The resistivity times λ is 9.65 × 10⁻¹⁶ Ω m² in the ab plane and 14.2 along c, with a harmonic mean of 10.8.", "The remaining notes are on the crystal's structure and ground state.", "The crystal's relaxation moved far from the starting structure."]}, "run_times": {"this_property": ["r²SCAN single point with band energies, 2 runs (6 atoms, 405 k-points): 15 s (bands at 64 k-points) and 19 s (bands at 135 k-points) on 4 vCPUs (Intel Xeon).", "r²SCAN single point with band energies, 7 runs (6 atoms, 405 k-points): from 6 s (bands at 288 k-points) to 31 s (bands at 2,028 k-points) on 16 vCPUs (Intel Xeon), summing to 95 s.", "BoltzTraP2, band interpolation and Boltzmann transport, 5 runs (6 atoms, 8 bands): from 13 s (64 irreducible k-points) to 54 s (2,028 irreducible k-points) on 4 vCPUs (AMD EPYC), summing to 1.9 min.", "Together these used 35 vCPU-minutes."]}}